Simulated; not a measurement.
{"formula": "Rb2ZrTiS5", "space_group": "Cmc2_1", "property": "effective masses", "method": {"name": "r²SCAN+rVV10 without spin–orbit coupling or phonons, as the bare bands' conductivity masses, averaged over each edge's carriers at 300 K", "program": "The DFT code and BoltzTraP2 26.3.1"}, "notes": ["A carrier's mass is the harmonic mean over directions.", "The distance to the next band is the least at one k-point, among the states within 0.1 eV of the edge.", "Values are capped at 50 mₑ. A heavier mass is only rough, and the interpolation's noise can make it far too light.", "Coordinates of k are in the reciprocal axes of the conventional cell.", "The remaining notes are on the crystal's structure and ground state.", "The gap in r²SCAN+rVV10 is typically 20 to 30% too narrow, by our tests."], "caution": "Some of these results are doubtful; see the notes after them.", "structure": {"cell": {"a": 3.887, "b": 18.43, "c": 13.874}, "sites": [["Rb", "4a", 0, 0.1229, 0], ["Rb", "4a", 0, 0.1361, 0.3603], ["Zr", "4a", 0, 0.2082, 0.6525], ["Ti", "4a", 0, 0.4373, 0.2504], ["S", "4a", 0, 0.0481, 0.6587], ["S", "4a", 0, 0.3038, 0.0375], ["S", "4a", 0, 0.3168, 0.2893], ["S", "4a", 0, 0.3325, 0.6787], ["S", "4a", 0, 0.4948, 0.3846]], "relaxed_in": "r²SCAN+rVV10", "starting_structure": "a calculated one from the Alexandria database"}, "values": {"electron_mass_mₑ": 3.5, "electron_masses_by_direction_mₑ": {"along a": 1.3, "along c": 13, "along b": "over 50"}, "electron_density_of_states_mass_mₑ": 8.9, "effective_density_of_conduction_states_at_300_K_per_cm3": 6.7e+20, "conduction_bottom_at": "near k = (0.4, 0.67, 0)", "distance_to_the_next_conduction_band_eV": 0.0, "hole_mass_mₑ": 7.9, "hole_masses_by_direction_mₑ": {"along a": 4.3, "along b": 11, "along c": 16}, "hole_density_of_states_mass_mₑ": 8.6, "effective_density_of_valence_states_at_300_K_per_cm3": 6.3e+20, "valence_top_at": "near k = (0.16, 1, 0)", "distance_to_the_next_valence_band_eV": 0.0}, "ground_state": {"method": "r²SCAN+rVV10", "program": "dft", "energy_above_hull_meV_per_atom": 54, "magnetic_order": "none"}, "notes_on_the_results": {"notes": ["Electrons, whose edge lies at a point near k = (0.4, 0.67, 0): 1.32 mₑ along a, 13.1 along c and 80 along b, with a harmonic mean of 3.54. Their density-of-states mass, with all bands and valleys, is 8.95 mₑ. At the edge's own wavevector, the next band lies 0.06 eV higher. Among the states within 0.1 eV of the edge, that vertical distance falls to zero."], "on_the_method": {"known_error": "We have no test on bands as narrow as its electrons' and holes', whose masses depend strongly on the functional, and whose real carriers often hop as small polarons."}}, "run_times": {"this_property": ["r²SCAN+rVV10 single point with band energies, 5 runs (18 atoms, 20 k-points): from 19 s (bands at 32 k-points) to 2.0 min (bands at 320 k-points) on 16 vCPUs (Intel Xeon), summing to 5.6 min.", "r²SCAN+rVV10 single point with band energies (18 atoms, 20 k-points, bands at 1 k-point): 18 s on 4 vCPUs (Intel Xeon).", "BoltzTraP2, band interpolation and Boltzmann transport (18 atoms, 10 bands, 479 irreducible k-points): 6 s on 4 vCPUs (AMD EPYC).", "Together these used 91 vCPU-minutes."]}}